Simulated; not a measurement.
{"material": "amorphous Ta₀.₉La₀.₁O₂.₄ on 4H-SiC", "family": "amorphous insulators on GaN and silicon carbide", "design": {"channel": "4H-SiC", "host": "Ta", "guest": "La", "share": 0.1, "nitrogen": 0}, "what": "one periodic stack of amorphous Ta₀.₉La₀.₁O₂.₄ and 4H-SiC(0001), with two interfaces", "formula": "La3Ta25C120H24O79Si120", "method": "Quenched from the melt with the learned potential PET-MAD, and partly relaxed in r²SCAN with the channel's inner planes held. The barriers use this stack's line-up, HSE06 edges for the channel, and dielectric-dependent PBE0 edges for the vibrating glass. The channel is two mirrored halves, whose backs are capped with hydrogen and face each other across a gap.", "check_against_measurements": {"summary": "Barriers for holes were compared with 18 photoemission values from three groups, mostly of simple oxides on GaN. A change of insulator within one group's values was 0.63 eV off, against 1.03 eV for predicting no change, but among the metal oxides alone it was hardly better than predicting no change. Barriers for electrons failed the same check (1.6 eV off, no better than no change), and oxynitrides, the interface's own dipole and the other properties are unchecked.", "properties": {"barrier for holes": {"bar": "missed, with an error in a change of 0.63 eV, where 0.5 was allowed and predicting no change gives 1.03", "least_change_taken_as_resolved": "0.65 eV"}}, "failed": {"barrier for electrons": "an error in a change of 1.63 eV, against a bar of 0.50 and 1.60 for predicting no change"}}, "known_limit": "Against 12 measured cases on GaN and SiC, ten of this method's conduction edges were within about 0.8 eV, as often high as low. MgO's was about 3 eV too low, and that of an oxide of Al and Ti 1.5 eV too high. So a change in the barrier for electrons between insulators was no better than predicting none.", "caveats": ["By our own rule, a cell is partly crystallised if its cations' strongest Bragg peak is over half a perfect crystal's. Glassy ones have 0.15 to 0.4 of it, and some lie between.", "The hybrid's gaps of these glasses can miss those of real films by about 2 eV either way. Silica's is 9.9 eV against a measured 8.9 (Afanas'ev and Stesmans, 2000), and MgO's barriers on GaN are 2.3 eV for holes and 0.1 for electrons, against a measured 1.2 and 2.8 (Supardan and colleagues, 2019)."], "quench_ps": 13.8, "partly_crystallised": false, "strongest_bragg_peak_of_the_cations": 0.285, "barriers_ev": {"electrons": 0.111, "holes": 2.327}, "r2scan_gap_at_one_k_point_ev": 2.058, "largest_force_left_ev_angstrom": 0.269, "structure_from_learned_potential": {"lattice_angstrom": [[9.228, 5.328, 0.0], [-9.228, 5.328, 0.0], [0.0, 0.0, 45.509]], "sites_fractional": [["Si", 0.0018, 0.5021, 0.6058], ["Si", 0.1633, 0.8385, 0.6017], ["Si", 0.9987, 0.0062, 0.5993], ["Si", 0.1653, 0.3345, 0.6022], ["Si", 0.3317, 0.6732, 0.6047], ["Si", 0.3338, 0.1708, 0.6008], ["Si", 0.4962, 0.5033, 0.6009], ["Si", 0.6662, 0.8405, 0.603], ["Si", 0.501, 0.0054, 0.6023], ["Si", 0.6642, 0.3381, 0.603], ["Si", 0.8341, 0.6734, 0.6028], ["Si", 0.8335, 0.17, 0.6023], ["C", 0.1651, 0.6706, 0.5898], ["C", 0.3329, 0.0028, 0.5883], ["C", 0.1676, 0.1702, 0.5874], ["C", 0.3309, 0.5057, 0.5889], ["C", 0.4988, 0.8365, 0.5891], ["C", 0.4998, 0.3379, 0.5873], ["C", 0.6659, 0.6716, 0.5895], ["C", 0.8309, 0.0037, 0.5875], ["C", 0.6674, 0.1724, 0.5891], ["C", 0.8344, 0.5043, 0.5906], ["C", 0.9983, 0.8374, 0.5874], ["C", 0.9989, 0.3362, 0.5889], ["Si", 0.1663, 0.6668, 0.5478], ["Si", 0.3332, 0.0001, 0.5469], ["Si", 0.167, 0.1675, 0.5464], ["Si", 0.3326, 0.5014, 0.5473], ["Si", 0.4994, 0.8333, 0.5474], ["Si", 0.5002, 0.3341, 0.5465], ["Si", 0.6666, 0.6677, 0.5473], ["Si", 0.8325, 0.0006, 0.5465], ["Si", 0.667, 0.1679, 0.5473], ["Si", 0.8339, 0.5007, 0.548], ["Si", 0.9997, 0.8335, 0.5464], ["Si", 0.9996, 0.3341, 0.5475], ["C", 0.1667, 0.5, 0.5331], ["C", 0.3333, 0.8333, 0.5331], ["C", 0.1667, 1.0, 0.5331], ["C", 0.3333, 0.3333, 0.5331], ["C", 0.5, 0.6667, 0.5331], ["C", 0.5, 0.1667, 0.5331], ["C", 0.6667, 0.5, 0.5331], ["C", 0.8333, 0.8333, 0.5331], ["C", 0.6667, 1.0, 0.5331], ["C", 0.8333, 0.3333, 0.5331], ["C", 0.0, 0.6667, 0.5331], ["C", 0.0, 0.1667, 0.5331], ["Si", 0.1667, 0.5, 0.4915], ["Si", 0.3333, 0.8333, 0.4915], ["Si", 0.1667, 1.0, 0.4915], ["Si", 0.3333, 0.3333, 0.4915], ["Si", 0.5, 0.6667, 0.4915], ["Si", 0.5, 0.1667, 0.4915], ["Si", 0.6667, 0.5, 0.4915], ["Si", 0.8333, 0.8333, 0.4915], ["Si", 0.6667, 1.0, 0.4915], ["Si", 0.8333, 0.3333, 0.4915], ["Si", 0.0, 0.6667, 0.4915], ["Si", 0.0, 0.1667, 0.4915], ["C", 0.1667, 0.6667, 0.4777], ["C", 0.3333, 0.0, 0.4777], ["C", 0.1667, 0.1667, 0.4777], ["C", 0.3333, 0.5, 0.4777], ["C", 0.5, 0.8333, 0.4777], ["C", 0.5, 0.3333, 0.4777], ["C", 0.6667, 0.6667, 0.4777], ["C", 0.8333, 0.0, 0.4777], ["C", 0.6667, 0.1667, 0.4777], ["C", 0.8333, 0.5, 0.4777], ["C", 0.0, 0.8333, 0.4777], ["C", 0.0, 0.3333, 0.4777], ["Si", 0.1667, 0.6667, 0.4362], ["Si", 0.3333, 0.0, 0.4362], ["Si", 0.1667, 0.1667, 0.4362], ["Si", 0.3333, 0.5, 0.4362], ["Si", 0.5, 0.8333, 0.4362], ["Si", 0.5, 0.3333, 0.4362], ["Si", 0.6667, 0.6667, 0.4362], ["Si", 0.8333, 0.0, 0.4362], ["Si", 0.6667, 0.1667, 0.4362], ["Si", 0.8333, 0.5, 0.4362], ["Si", 0.0, 0.8333, 0.4362], ["Si", 0.0, 0.3333, 0.4362], ["C", 1.0, 0.5, 0.4225], ["C", 0.1667, 0.8333, 0.4225], ["C", 0.0, 0.0, 0.4225], ["C", 0.1667, 0.3333, 0.4225], ["C", 0.3333, 0.6667, 0.4225], ["C", 0.3333, 0.1667, 0.4225], ["C", 0.5, 0.5, 0.4225], ["C", 0.6667, 0.8333, 0.4225], ["C", 0.5, 1.0, 0.4225], ["C", 0.6667, 0.3333, 0.4225], ["C", 0.8333, 0.6667, 0.4225], ["C", 0.8333, 0.1667, 0.4225], ["Si", 1.0, 0.5, 0.3809], ["Si", 0.1667, 0.8333, 0.3809], ["Si", 0.0, 0.0, 0.3809], ["Si", 0.1667, 0.3333, 0.3809], ["Si", 0.3333, 0.6667, 0.3809], ["Si", 0.3333, 0.1667, 0.3809], ["Si", 0.5, 0.5, 0.3809], ["Si", 0.6667, 0.8333, 0.3809], ["Si", 0.5, 1.0, 0.3809], ["Si", 0.6667, 0.3333, 0.3809], ["Si", 0.8333, 0.6667, 0.3809], ["Si", 0.8333, 0.1667, 0.3809], ["C", 0.1667, 0.6667, 0.367], ["C", 0.3333, 0.0, 0.367], ["C", 0.1667, 0.1667, 0.367], ["C", 0.3333, 0.5, 0.367], ["C", 0.5, 0.8333, 0.367], ["C", 0.5, 0.3333, 0.367], ["C", 0.6667, 0.6667, 0.367], ["C", 0.8333, 0.0, 0.367], ["C", 0.6667, 0.1667, 0.367], ["C", 0.8333, 0.5, 0.367], ["C", 0.0, 0.8333, 0.367], ["C", 0.0, 0.3333, 0.367], ["H", 0.1667, 0.6667, 0.3435], ["H", 0.3333, 0.0, 0.3435], ["H", 0.1667, 0.1667, 0.3435], ["H", 0.3333, 0.5, 0.3435], ["H", 0.5, 0.8333, 0.3435], ["H", 0.5, 0.3333, 0.3435], ["H", 0.6667, 0.6667, 0.3435], ["H", 0.8333, 0.0, 0.3435], ["H", 0.6667, 0.1667, 0.3435], ["H", 0.8333, 0.5, 0.3435], ["H", 0.0, 0.8333, 0.3435], ["H", 0.0, 0.3333, 0.3435], ["Si", 0.0027, 0.5011, 0.0006], ["Si", 0.1649, 0.8327, 0.9999], ["Si", 0.999, 0.001, 0.9998], ["Si", 0.1674, 0.3364, 0.0014], ["Si", 0.3357, 0.6671, 0.9997], ["Si", 0.3365, 0.1679, 0.9996], ["Si", 0.505, 0.5017, 0.0002], ["Si", 0.6655, 0.8331, 0.9995], ["Si", 0.5022, 0.0035, 0.0002], ["Si", 0.6661, 0.3366, 0.0006], ["Si", 0.8353, 0.668, 0.999], ["Si", 0.8354, 0.1673, 0.0001], ["C", 0.1695, 0.6681, 0.0138], ["C", 0.3328, 0.9994, 0.0135], ["C", 0.1683, 0.1679, 0.0131], ["C", 0.3372, 0.502, 0.0138], ["C", 0.4999, 0.835, 0.0134], ["C", 0.5002, 0.3344, 0.0146], ["C", 0.6701, 0.6689, 0.0137], ["C", 0.8319, 0.9991, 0.0139], ["C", 0.6687, 0.17, 0.0136], ["C", 0.8351, 0.5018, 0.0134], ["C", 0.9995, 0.8341, 0.0135], ["C", 0.0001, 0.3344, 0.0148], ["Si", 0.1675, 0.6671, 0.0552], ["Si", 0.3331, 0.9997, 0.0551], ["Si", 0.167, 0.1668, 0.055], ["Si", 0.3343, 0.5005, 0.0553], ["Si", 0.4998, 0.8336, 0.0551], ["Si", 0.4998, 0.3335, 0.0555], ["Si", 0.6677, 0.6673, 0.0551], ["Si", 0.8328, 0.9995, 0.0552], ["Si", 0.6672, 0.1674, 0.0552], ["Si", 0.8335, 0.5004, 0.0551], ["Si", 0.9994, 0.8333, 0.0551], ["Si", 0.9997, 0.3334, 0.0557], ["C", 0.1667, 0.5, 0.069], ["C", 0.3333, 0.8333, 0.069], ["C", 0.1667, 1.0, 0.069], ["C", 0.3333, 0.3333, 0.069], ["C", 0.5, 0.6667, 0.069], ["C", 0.5, 0.1667, 0.069], ["C", 0.6667, 0.5, 0.069], ["C", 0.8333, 0.8333, 0.069], ["C", 0.6667, 1.0, 0.069], ["C", 0.8333, 0.3333, 0.069], ["C", 0.0, 0.6667, 0.069], ["C", 0.0, 0.1667, 0.069], ["Si", 0.1667, 0.5, 0.1107], ["Si", 0.3333, 0.8333, 0.1107], ["Si", 0.1667, 1.0, 0.1107], ["Si", 0.3333, 0.3333, 0.1107], ["Si", 0.5, 0.6667, 0.1107], ["Si", 0.5, 0.1667, 0.1107], ["Si", 0.6667, 0.5, 0.1107], ["Si", 0.8333, 0.8333, 0.1107], ["Si", 0.6667, 1.0, 0.1107], ["Si", 0.8333, 0.3333, 0.1107], ["Si", 0.0, 0.6667, 0.1107], ["Si", 0.0, 0.1667, 0.1107], ["C", 0.1667, 0.6667, 0.1245], ["C", 0.3333, 0.0, 0.1245], ["C", 0.1667, 0.1667, 0.1245], ["C", 0.3333, 0.5, 0.1245], ["C", 0.5, 0.8333, 0.1245], ["C", 0.5, 0.3333, 0.1245], ["C", 0.6667, 0.6667, 0.1245], ["C", 0.8333, 0.0, 0.1245], ["C", 0.6667, 0.1667, 0.1245], ["C", 0.8333, 0.5, 0.1245], ["C", 0.0, 0.8333, 0.1245], ["C", 0.0, 0.3333, 0.1245], ["Si", 0.1667, 0.6667, 0.166], ["Si", 0.3333, 0.0, 0.166], ["Si", 0.1667, 0.1667, 0.166], ["Si", 0.3333, 0.5, 0.166], ["Si", 0.5, 0.8333, 0.166], ["Si", 0.5, 0.3333, 0.166], ["Si", 0.6667, 0.6667, 0.166], ["Si", 0.8333, 0.0, 0.166], ["Si", 0.6667, 0.1667, 0.166], ["Si", 0.8333, 0.5, 0.166], ["Si", 0.0, 0.8333, 0.166], ["Si", 0.0, 0.3333, 0.166], ["C", 1.0, 0.5, 0.1797], ["C", 0.1667, 0.8333, 0.1797], ["C", 0.0, 0.0, 0.1797], ["C", 0.1667, 0.3333, 0.1797], ["C", 0.3333, 0.6667, 0.1797], ["C", 0.3333, 0.1667, 0.1797], ["C", 0.5, 0.5, 0.1797], ["C", 0.6667, 0.8333, 0.1797], ["C", 0.5, 1.0, 0.1797], ["C", 0.6667, 0.3333, 0.1797], ["C", 0.8333, 0.6667, 0.1797], ["C", 0.8333, 0.1667, 0.1797], ["Si", 1.0, 0.5, 0.2213], ["Si", 0.1667, 0.8333, 0.2213], ["Si", 0.0, 0.0, 0.2213], ["Si", 0.1667, 0.3333, 0.2213], ["Si", 0.3333, 0.6667, 0.2213], ["Si", 0.3333, 0.1667, 0.2213], ["Si", 0.5, 0.5, 0.2213], ["Si", 0.6667, 0.8333, 0.2213], ["Si", 0.5, 1.0, 0.2213], ["Si", 0.6667, 0.3333, 0.2213], ["Si", 0.8333, 0.6667, 0.2213], ["Si", 0.8333, 0.1667, 0.2213], ["C", 0.1667, 0.6667, 0.2352], ["C", 0.3333, 0.0, 0.2352], ["C", 0.1667, 0.1667, 0.2352], ["C", 0.3333, 0.5, 0.2352], ["C", 0.5, 0.8333, 0.2352], ["C", 0.5, 0.3333, 0.2352], ["C", 0.6667, 0.6667, 0.2352], ["C", 0.8333, 0.0, 0.2352], ["C", 0.6667, 0.1667, 0.2352], ["C", 0.8333, 0.5, 0.2352], ["C", 0.0, 0.8333, 0.2352], ["C", 0.0, 0.3333, 0.2352], ["H", 0.1667, 0.6667, 0.2587], ["H", 0.3333, 0.0, 0.2587], ["H", 0.1667, 0.1667, 0.2587], ["H", 0.3333, 0.5, 0.2587], ["H", 0.5, 0.8333, 0.2587], ["H", 0.5, 0.3333, 0.2587], ["H", 0.6667, 0.6667, 0.2587], ["H", 0.8333, 0.0, 0.2587], ["H", 0.6667, 0.1667, 0.2587], ["H", 0.8333, 0.5, 0.2587], ["H", 0.0, 0.8333, 0.2587], ["H", 0.0, 0.3333, 0.2587], ["O", 0.9917, 0.0051, 0.9643], ["O", 0.6348, 0.6358, 0.916], ["Ta", 0.5424, 0.944, 0.8469], ["O", 0.8261, 0.4066, 0.7089], ["O", 0.7647, 0.3473, 0.8285], ["O", 0.0515, 0.8549, 0.7765], ["O", 0.5123, 0.0235, 0.9643], ["O", 0.842, 0.5466, 0.9147], ["Ta", 0.0257, 0.711, 0.9312], ["O", 0.0149, 0.4974, 0.6411], ["O", 0.9772, 0.623, 0.8157], ["O", 0.879, 0.1773, 0.6963], ["O", 0.8121, 0.871, 0.8039], ["O", 0.9909, 0.716, 0.6883], ["O", 0.2478, 0.5499, 0.8252], ["O", 0.9299, 0.1783, 0.8103], ["O", 0.5007, 0.0076, 0.6379], ["O", 0.0017, 0.3277, 0.9177], ["O", 0.4371, 0.9296, 0.7541], ["O", 0.8449, 0.1623, 0.9647], ["O", 0.3373, 0.6546, 0.9631], ["O", 0.6183, 0.9904, 0.8076], ["O", 0.1641, 0.1999, 0.9204], ["Ta", 0.2663, 0.9266, 0.7735], ["Ta", 0.4268, 0.5664, 0.8308], ["O", 0.2482, 0.2653, 0.8108], ["O", 0.2501, 0.9893, 0.7342], ["O", 0.3498, 0.1023, 0.7928], ["O", 0.5115, 0.8208, 0.9074], ["O", 0.8573, 0.902, 0.6847], ["Ta", 0.1566, 0.6644, 0.8378], ["O", 0.1546, 0.0153, 0.6844], ["O", 0.8894, 0.4055, 0.7667], ["Ta", 0.3055, 0.3148, 0.8944], ["O", 0.0892, 0.3978, 0.7265], ["O", 0.6095, 0.9612, 0.6945], ["O", 0.2571, 0.789, 0.7997], ["O", 0.9931, 0.0075, 0.6353], ["O", 0.1467, 0.6424, 0.9183], ["La", 0.3465, 0.8842, 0.6708], ["O", 0.8021, 0.6615, 0.7358], ["O", 0.8499, 0.0145, 0.9099], ["O", 0.8515, 0.7032, 0.6386], ["O", 0.6043, 0.3568, 0.7801], ["O", 0.3206, 0.8007, 0.8624], ["O", 0.4491, 0.0585, 0.8516], ["Ta", 0.5104, 0.7002, 0.9331], ["O", 0.3568, 0.1674, 0.9643], ["Ta", 0.8602, 0.8122, 0.7655], ["O", 0.6548, 0.824, 0.7557], ["O", 0.7995, 0.6844, 0.8564], ["O", 0.6432, 0.3414, 0.6389], ["O", 0.4224, 0.4574, 0.8623], ["O", 0.1525, 0.8539, 0.6381], ["La", 0.1724, 0.4644, 0.6723], ["O", 0.3363, 0.2752, 0.7462], ["O", 0.8367, 0.6564, 0.9623], ["O", 0.3281, 0.683, 0.6411], ["O", 0.7061, 0.0637, 0.8653], ["Ta", 0.9655, 0.1298, 0.9363], ["O", 0.1653, 0.3261, 0.6374], ["O", 0.157, 0.3496, 0.966], ["O", 0.3268, 0.3248, 0.6875], ["O", 0.0083, 0.9905, 0.8412], ["O", 0.6355, 0.5023, 0.686], ["Ta", 0.5319, 0.8604, 0.7312], ["O", 0.6517, 0.3444, 0.9645], ["Ta", 0.4916, 0.1476, 0.9373], ["O", 0.1433, 0.8203, 0.9643], ["O", 0.6764, 0.8641, 0.639], ["Ta", 0.2705, 0.9661, 0.8739], ["Ta", 0.8033, 0.4573, 0.7961], ["O", 0.4746, 0.5054, 0.7958], ["Ta", 0.4858, 0.3436, 0.6602], ["O", 0.4869, 0.4909, 0.6372], ["La", 0.8292, 0.3152, 0.8782], ["Ta", 0.9181, 0.7776, 0.8285], ["Ta", 0.0818, 0.1817, 0.8337], ["Ta", 0.4102, 0.3062, 0.7833], ["O", 0.3652, 0.0066, 0.9112], ["O", 0.4602, 0.1768, 0.6917], ["O", 0.5392, 0.7566, 0.8416], ["Ta", 0.7868, 0.0303, 0.7857], ["O", 0.9269, 0.0091, 0.758], ["O", 0.7593, 0.125, 0.7533], ["O", 0.2746, 0.1464, 0.8716], ["O", 0.5267, 0.5134, 0.9645], ["O", 0.325, 0.5028, 0.9164], ["Ta", 0.897, 0.2974, 0.7296], ["Ta", 0.6635, 0.4953, 0.9341], ["O", 0.1164, 0.8345, 0.8464], ["O", 0.019, 0.5124, 0.9648], ["Ta", 0.1526, 0.4845, 0.9368], ["O", 0.0426, 0.529, 0.8641], ["O", 0.8285, 0.154, 0.6385], ["Ta", 0.7751, 0.0124, 0.6688], ["O", 0.3481, 0.1842, 0.6368], ["O", 0.4768, 0.3369, 0.9159], ["O", 0.6423, 0.8202, 0.9639], ["O", 0.0884, 0.852, 0.9037], ["Ta", 0.9928, 0.8688, 0.6617], ["O", 0.3815, 0.7124, 0.7128], ["Ta", 0.8138, 0.5706, 0.7023], ["O", 0.6561, 0.243, 0.9143], ["O", 0.1282, 0.29, 0.8673], ["O", 0.7872, 0.642, 0.7938], ["Ta", 0.2961, 0.1553, 0.7094]]}, "structure_after_r2scan": {"lattice_angstrom": [[9.228, 5.328, 0.0], [-9.228, 5.328, 0.0], [0.0, 0.0, 45.509]], "sites_fractional": [["Si", 0.0004, 0.4991, 0.6053], ["Si", 0.1639, 0.8363, 0.6012], ["Si", 0.0015, 0.0037, 0.5984], ["Si", 0.1665, 0.3319, 0.602], ["Si", 0.3303, 0.6693, 0.6046], ["Si", 0.335, 0.1684, 0.6006], ["Si", 0.498, 0.4996, 0.6012], ["Si", 0.6649, 0.8341, 0.6016], ["Si", 0.5022, 0.0011, 0.6025], ["Si", 0.665, 0.3338, 0.6023], ["Si", 0.8348, 0.6712, 0.6024], ["Si", 0.8329, 0.1641, 0.6027], ["C", 0.1645, 0.6677, 0.5896], ["C", 0.3345, 0.0005, 0.5884], ["C", 0.1692, 0.1688, 0.5871], ["C", 0.3324, 0.5031, 0.5892], ["C", 0.498, 0.8328, 0.5888], ["C", 0.5006, 0.335, 0.5871], ["C", 0.666, 0.6673, 0.5891], ["C", 0.8317, 0.9997, 0.5875], ["C", 0.668, 0.1681, 0.5891], ["C", 0.8341, 0.5018, 0.5903], ["C", 0.999, 0.8346, 0.5869], ["C", 0.9986, 0.3324, 0.5893], ["Si", 0.1662, 0.6664, 0.5477], ["Si", 0.3337, 0.9998, 0.5469], ["Si", 0.1675, 0.1674, 0.5462], ["Si", 0.333, 0.501, 0.5474], ["Si", 0.499, 0.8327, 0.5472], ["Si", 0.5002, 0.3337, 0.5464], ["Si", 0.6665, 0.6666, 0.5471], ["Si", 0.8326, 0.0001, 0.5464], ["Si", 0.6671, 0.167, 0.5472], ["Si", 0.8339, 0.5003, 0.5478], ["Si", 0.9998, 0.8328, 0.5461], ["Si", 0.9993, 0.3331, 0.5476], ["C", 0.1667, 0.5, 0.5331], ["C", 0.3333, 0.8333, 0.5331], ["C", 0.1667, 1.0, 0.5331], ["C", 0.3333, 0.3333, 0.5331], ["C", 0.5, 0.6667, 0.5331], ["C", 0.5, 0.1667, 0.5331], ["C", 0.6667, 0.5, 0.5331], ["C", 0.8333, 0.8333, 0.5331], ["C", 0.6667, 1.0, 0.5331], ["C", 0.8333, 0.3333, 0.5331], ["C", 0.0, 0.6667, 0.5331], ["C", 0.0, 0.1667, 0.5331], ["Si", 0.1667, 0.5, 0.4915], ["Si", 0.3333, 0.8333, 0.4915], ["Si", 0.1667, 1.0, 0.4915], ["Si", 0.3333, 0.3333, 0.4915], ["Si", 0.5, 0.6667, 0.4915], ["Si", 0.5, 0.1667, 0.4915], ["Si", 0.6667, 0.5, 0.4915], ["Si", 0.8333, 0.8333, 0.4915], ["Si", 0.6667, 1.0, 0.4915], ["Si", 0.8333, 0.3333, 0.4915], ["Si", 0.0, 0.6667, 0.4915], ["Si", 0.0, 0.1667, 0.4915], ["C", 0.1667, 0.6667, 0.4777], ["C", 0.3333, 0.0, 0.4777], ["C", 0.1667, 0.1667, 0.4777], ["C", 0.3333, 0.5, 0.4777], ["C", 0.5, 0.8333, 0.4777], ["C", 0.5, 0.3333, 0.4777], ["C", 0.6667, 0.6667, 0.4777], ["C", 0.8333, 0.0, 0.4777], ["C", 0.6667, 0.1667, 0.4777], ["C", 0.8333, 0.5, 0.4777], ["C", 0.0, 0.8333, 0.4777], ["C", 0.0, 0.3333, 0.4777], ["Si", 0.1667, 0.6667, 0.4362], ["Si", 0.3333, 0.0, 0.4362], ["Si", 0.1667, 0.1667, 0.4362], ["Si", 0.3333, 0.5, 0.4362], ["Si", 0.5, 0.8333, 0.4362], ["Si", 0.5, 0.3333, 0.4362], ["Si", 0.6667, 0.6667, 0.4362], ["Si", 0.8333, 0.0, 0.4362], ["Si", 0.6667, 0.1667, 0.4362], ["Si", 0.8333, 0.5, 0.4362], ["Si", 0.0, 0.8333, 0.4362], ["Si", 0.0, 0.3333, 0.4362], ["C", 1.0, 0.5, 0.4225], ["C", 0.1667, 0.8333, 0.4225], ["C", 0.0, 0.0, 0.4225], ["C", 0.1667, 0.3333, 0.4225], ["C", 0.3333, 0.6667, 0.4225], ["C", 0.3333, 0.1667, 0.4225], ["C", 0.5, 0.5, 0.4225], ["C", 0.6667, 0.8333, 0.4225], ["C", 0.5, 1.0, 0.4225], ["C", 0.6667, 0.3333, 0.4225], ["C", 0.8333, 0.6667, 0.4225], ["C", 0.8333, 0.1667, 0.4225], ["Si", 1.0, 0.5, 0.3809], ["Si", 0.1667, 0.8333, 0.3809], ["Si", 0.0, 0.0, 0.3809], ["Si", 0.1667, 0.3333, 0.3809], ["Si", 0.3333, 0.6667, 0.3809], ["Si", 0.3333, 0.1667, 0.3809], ["Si", 0.5, 0.5, 0.3809], ["Si", 0.6667, 0.8333, 0.3809], ["Si", 0.5, 1.0, 0.3809], ["Si", 0.6667, 0.3333, 0.3809], ["Si", 0.8333, 0.6667, 0.3809], ["Si", 0.8333, 0.1667, 0.3809], ["C", 0.1667, 0.6667, 0.367], ["C", 0.3333, 0.0, 0.367], ["C", 0.1667, 0.1667, 0.367], ["C", 0.3333, 0.5, 0.367], ["C", 0.5, 0.8333, 0.367], ["C", 0.5, 0.3333, 0.367], ["C", 0.6667, 0.6667, 0.367], ["C", 0.8333, 0.0, 0.367], ["C", 0.6667, 0.1667, 0.367], ["C", 0.8333, 0.5, 0.367], ["C", 0.0, 0.8333, 0.367], ["C", 0.0, 0.3333, 0.367], ["H", 0.1667, 0.6667, 0.3435], ["H", 0.3333, 0.0, 0.3435], ["H", 0.1667, 0.1667, 0.3435], ["H", 0.3333, 0.5, 0.3435], ["H", 0.5, 0.8333, 0.3435], ["H", 0.5, 0.3333, 0.3435], ["H", 0.6667, 0.6667, 0.3435], ["H", 0.8333, 0.0, 0.3435], ["H", 0.6667, 0.1667, 0.3435], ["H", 0.8333, 0.5, 0.3435], ["H", 0.0, 0.8333, 0.3435], ["H", 0.0, 0.3333, 0.3435], ["Si", 0.0013, 0.4991, 0.001], ["Si", 0.1643, 0.831, 0.0002], ["Si", 0.9972, 0.9978, 0.9998], ["Si", 0.1653, 0.3325, 0.0014], ["Si", 0.334, 0.6637, 0.0004], ["Si", 0.3365, 0.1651, 0.9989], ["Si", 0.5036, 0.4991, 0.0005], ["Si", 0.6653, 0.8314, 0.0001], ["Si", 0.5005, 0.9999, 0.0001], ["Si", 0.6646, 0.333, 0.0001], ["Si", 0.8336, 0.6657, 0.9996], ["Si", 0.8342, 0.1653, 0.0004], ["C", 0.1684, 0.6662, 0.0139], ["C", 0.3323, 0.9973, 0.0135], ["C", 0.1675, 0.1649, 0.0126], ["C", 0.3353, 0.4985, 0.0138], ["C", 0.4989, 0.8323, 0.0134], ["C", 0.4996, 0.3321, 0.0142], ["C", 0.6687, 0.6668, 0.0139], ["C", 0.8314, 0.9976, 0.014], ["C", 0.6673, 0.1673, 0.0133], ["C", 0.8333, 0.499, 0.0132], ["C", 0.9986, 0.8322, 0.0135], ["C", 0.999, 0.3325, 0.0148], ["Si", 0.1674, 0.6668, 0.0554], ["Si", 0.333, 0.9994, 0.0551], ["Si", 0.1671, 0.1662, 0.0548], ["Si", 0.3338, 0.4996, 0.0554], ["Si", 0.4995, 0.8331, 0.0552], ["Si", 0.4996, 0.333, 0.0554], ["Si", 0.6675, 0.6669, 0.0553], ["Si", 0.8328, 0.9992, 0.0553], ["Si", 0.6668, 0.167, 0.0551], ["Si", 0.833, 0.4996, 0.0552], ["Si", 0.9992, 0.8331, 0.0552], ["Si", 0.9994, 0.3331, 0.0557], ["C", 0.1667, 0.5, 0.069], ["C", 0.3333, 0.8333, 0.069], ["C", 0.1667, 1.0, 0.069], ["C", 0.3333, 0.3333, 0.069], ["C", 0.5, 0.6667, 0.069], ["C", 0.5, 0.1667, 0.069], ["C", 0.6667, 0.5, 0.069], ["C", 0.8333, 0.8333, 0.069], ["C", 0.6667, 1.0, 0.069], ["C", 0.8333, 0.3333, 0.069], ["C", 0.0, 0.6667, 0.069], ["C", 0.0, 0.1667, 0.069], ["Si", 0.1667, 0.5, 0.1107], ["Si", 0.3333, 0.8333, 0.1107], ["Si", 0.1667, 1.0, 0.1107], ["Si", 0.3333, 0.3333, 0.1107], ["Si", 0.5, 0.6667, 0.1107], ["Si", 0.5, 0.1667, 0.1107], ["Si", 0.6667, 0.5, 0.1107], ["Si", 0.8333, 0.8333, 0.1107], ["Si", 0.6667, 1.0, 0.1107], ["Si", 0.8333, 0.3333, 0.1107], ["Si", 0.0, 0.6667, 0.1107], ["Si", 0.0, 0.1667, 0.1107], ["C", 0.1667, 0.6667, 0.1245], ["C", 0.3333, 0.0, 0.1245], ["C", 0.1667, 0.1667, 0.1245], ["C", 0.3333, 0.5, 0.1245], ["C", 0.5, 0.8333, 0.1245], ["C", 0.5, 0.3333, 0.1245], ["C", 0.6667, 0.6667, 0.1245], ["C", 0.8333, 0.0, 0.1245], ["C", 0.6667, 0.1667, 0.1245], ["C", 0.8333, 0.5, 0.1245], ["C", 0.0, 0.8333, 0.1245], ["C", 0.0, 0.3333, 0.1245], ["Si", 0.1667, 0.6667, 0.166], ["Si", 0.3333, 0.0, 0.166], ["Si", 0.1667, 0.1667, 0.166], ["Si", 0.3333, 0.5, 0.166], ["Si", 0.5, 0.8333, 0.166], ["Si", 0.5, 0.3333, 0.166], ["Si", 0.6667, 0.6667, 0.166], ["Si", 0.8333, 0.0, 0.166], ["Si", 0.6667, 0.1667, 0.166], ["Si", 0.8333, 0.5, 0.166], ["Si", 0.0, 0.8333, 0.166], ["Si", 0.0, 0.3333, 0.166], ["C", 1.0, 0.5, 0.1797], ["C", 0.1667, 0.8333, 0.1797], ["C", 0.0, 0.0, 0.1797], ["C", 0.1667, 0.3333, 0.1797], ["C", 0.3333, 0.6667, 0.1797], ["C", 0.3333, 0.1667, 0.1797], ["C", 0.5, 0.5, 0.1797], ["C", 0.6667, 0.8333, 0.1797], ["C", 0.5, 1.0, 0.1797], ["C", 0.6667, 0.3333, 0.1797], ["C", 0.8333, 0.6667, 0.1797], ["C", 0.8333, 0.1667, 0.1797], ["Si", 1.0, 0.5, 0.2213], ["Si", 0.1667, 0.8333, 0.2213], ["Si", 0.0, 0.0, 0.2213], ["Si", 0.1667, 0.3333, 0.2213], ["Si", 0.3333, 0.6667, 0.2213], ["Si", 0.3333, 0.1667, 0.2213], ["Si", 0.5, 0.5, 0.2213], ["Si", 0.6667, 0.8333, 0.2213], ["Si", 0.5, 1.0, 0.2213], ["Si", 0.6667, 0.3333, 0.2213], ["Si", 0.8333, 0.6667, 0.2213], ["Si", 0.8333, 0.1667, 0.2213], ["C", 0.1667, 0.6667, 0.2352], ["C", 0.3333, 0.0, 0.2352], ["C", 0.1667, 0.1667, 0.2352], ["C", 0.3333, 0.5, 0.2352], ["C", 0.5, 0.8333, 0.2352], ["C", 0.5, 0.3333, 0.2352], ["C", 0.6667, 0.6667, 0.2352], ["C", 0.8333, 0.0, 0.2352], ["C", 0.6667, 0.1667, 0.2352], ["C", 0.8333, 0.5, 0.2352], ["C", 0.0, 0.8333, 0.2352], ["C", 0.0, 0.3333, 0.2352], ["H", 0.1667, 0.6667, 0.2587], ["H", 0.3333, 0.0, 0.2587], ["H", 0.1667, 0.1667, 0.2587], ["H", 0.3333, 0.5, 0.2587], ["H", 0.5, 0.8333, 0.2587], ["H", 0.5, 0.3333, 0.2587], ["H", 0.6667, 0.6667, 0.2587], ["H", 0.8333, 0.0, 0.2587], ["H", 0.6667, 0.1667, 0.2587], ["H", 0.8333, 0.5, 0.2587], ["H", 0.0, 0.8333, 0.2587], ["H", 0.0, 0.3333, 0.2587], ["O", 0.9836, 0.9976, 0.9639], ["O", 0.6329, 0.6314, 0.9155], ["Ta", 0.4939, 0.9018, 0.8374], ["O", 0.9041, 0.4213, 0.7062], ["O", 0.7861, 0.3052, 0.8271], ["O", 0.045, 0.8088, 0.7755], ["O", 0.51, 0.0145, 0.964], ["O", 0.8404, 0.5425, 0.9159], ["Ta", 0.0222, 0.7056, 0.9324], ["O", 0.0081, 0.4929, 0.6408], ["O", 0.9751, 0.591, 0.8156], ["O", 0.8293, 0.1449, 0.6976], ["O", 0.79, 0.8241, 0.8045], ["O", 0.006, 0.7191, 0.6864], ["O", 0.2144, 0.5101, 0.8225], ["O", 0.9469, 0.1442, 0.8171], ["O", 0.5064, 0.998, 0.6386], ["O", 0.0063, 0.3284, 0.9189], ["O", 0.3867, 0.8245, 0.751], ["O", 0.8449, 0.1613, 0.9648], ["O", 0.334, 0.646, 0.9636], ["O", 0.6147, 0.956, 0.8021], ["O", 0.1653, 0.1877, 0.9219], ["Ta", 0.2464, 0.8847, 0.7732], ["Ta", 0.3926, 0.5204, 0.8278], ["O", 0.2569, 0.2573, 0.8146], ["O", 0.2787, 0.9811, 0.7351], ["O", 0.3188, 0.0663, 0.7912], ["O", 0.4987, 0.8094, 0.911], ["O", 0.8511, 0.9026, 0.6824], ["Ta", 0.1408, 0.6284, 0.8408], ["O", 0.1524, 0.0072, 0.6866], ["O", 0.8869, 0.388, 0.7646], ["Ta", 0.3082, 0.3122, 0.897], ["O", 0.0875, 0.3205, 0.7274], ["O", 0.5724, 0.8978, 0.6957], ["O", 0.2915, 0.7994, 0.8059], ["O", 0.0076, 0.0071, 0.6343], ["O", 0.1476, 0.642, 0.9182], ["La", 0.3389, 0.8771, 0.6703], ["O", 0.8261, 0.625, 0.7352], ["O", 0.8573, 0.0484, 0.9068], ["O", 0.8535, 0.7028, 0.6384], ["O", 0.5964, 0.3152, 0.7858], ["O", 0.3066, 0.7763, 0.8648], ["O", 0.4119, 0.0277, 0.8465], ["Ta", 0.5107, 0.6929, 0.9353], ["O", 0.3596, 0.1628, 0.9637], ["Ta", 0.8168, 0.7537, 0.7641], ["O", 0.6354, 0.7336, 0.7487], ["O", 0.7817, 0.6373, 0.855], ["O", 0.6458, 0.3297, 0.6381], ["O", 0.406, 0.4337, 0.8623], ["O", 0.1544, 0.8535, 0.6375], ["La", 0.1581, 0.4513, 0.6722], ["O", 0.349, 0.2604, 0.7471], ["O", 0.8336, 0.6539, 0.9627], ["O", 0.3212, 0.6766, 0.6409], ["O", 0.6471, 0.0047, 0.8601], ["Ta", 0.9693, 0.1334, 0.9376], ["O", 0.1699, 0.3249, 0.6373], ["O", 0.1504, 0.34, 0.9657], ["O", 0.3421, 0.316, 0.6888], ["O", 0.9898, 0.9456, 0.8423], ["O", 0.6558, 0.4729, 0.6867], ["Ta", 0.493, 0.768, 0.7286], ["O", 0.652, 0.3382, 0.9635], ["Ta", 0.4952, 0.1398, 0.9365], ["O", 0.144, 0.818, 0.9645], ["O", 0.6675, 0.846, 0.6378], ["Ta", 0.2572, 0.9413, 0.8738], ["Ta", 0.8023, 0.42, 0.7967], ["O", 0.4674, 0.4802, 0.794], ["Ta", 0.4928, 0.3363, 0.6603], ["O", 0.4966, 0.4858, 0.6376], ["La", 0.8281, 0.2388, 0.8778], ["Ta", 0.9046, 0.7398, 0.8284], ["Ta", 0.1041, 0.1451, 0.8411], ["Ta", 0.4052, 0.2743, 0.7851], ["O", 0.3619, 0.0054, 0.9095], ["O", 0.4606, 0.1559, 0.69], ["O", 0.4946, 0.7142, 0.836], ["Ta", 0.8069, 0.0114, 0.7913], ["O", 0.9079, 0.955, 0.7602], ["O", 0.7948, 0.113, 0.7589], ["O", 0.2479, 0.1237, 0.8697], ["O", 0.5246, 0.5104, 0.9645], ["O", 0.3212, 0.4874, 0.917], ["Ta", 0.9032, 0.2671, 0.7309], ["Ta", 0.6661, 0.4962, 0.9347], ["O", 0.0972, 0.7942, 0.8486], ["O", 0.0177, 0.5104, 0.9649], ["Ta", 0.1528, 0.4874, 0.9377], ["O", 0.03, 0.4948, 0.8668], ["O", 0.8243, 0.138, 0.639], ["Ta", 0.7441, 0.9887, 0.6683], ["O", 0.3505, 0.1805, 0.6365], ["O", 0.4821, 0.3283, 0.9153], ["O", 0.6461, 0.8192, 0.9643], ["O", 0.0776, 0.8442, 0.9047], ["Ta", 0.9928, 0.8693, 0.6613], ["O", 0.3528, 0.6213, 0.7085], ["Ta", 0.8433, 0.5528, 0.6995], ["O", 0.6571, 0.2158, 0.913], ["O", 0.1137, 0.2675, 0.8704], ["O", 0.7783, 0.6008, 0.7936], ["Ta", 0.3051, 0.1433, 0.71]]}, "definitions": "The barrier for holes is the channel's valence edge less the insulator's, and that for electrons is the insulator's conduction edge less the channel's. By our own rule, the glass's valence edge passes over one filled level for every 20 anions, which in oxides usually puts it 0.2 to 0.7 eV under the highest, and with nitrogen can put it further. Its conduction edge passes over up to as many empty levels that are spread over fewer than ten atoms.", "run_times": ["r²SCAN and HSE06 on the channel's crystal (8 atoms): 8 s on 16 vCPUs (Intel Xeon).", "melt, quench and vibrations of the glass with PET-MAD, 6 runs (102 atoms): 1,970 to 2,643 s each on 4 vCPUs (AMD EPYC).", "r²SCAN relaxation of the glass in the DFT code, 6 runs (102 atoms): 142 to 890 s each on 16 vCPUs (AMD EPYC, Intel Xeon).", "levels of the glass in the DFT code, once with HSE06 and twice with dielectric-dependent PBE0, 6 runs (102 atoms): 246 to 553 s each on 16 vCPUs (AMD EPYC).", "melt and quench of the insulator on the channel with PET-MAD, 10 runs (275 atoms): 1,286 to 1,705 s each on 16 vCPUs (AMD EPYC).", "r²SCAN relaxation of the stack in the DFT code, 10 runs (371 atoms): 244 to 424 s each on 16 vCPUs (AMD EPYC, Intel Xeon)."]}